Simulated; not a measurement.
{"formula": "Hg2Mn2SF6", "space_group": "Fd-3m", "property": "lattice thermal conductivity", "of": {"temperature_K": 300}, "method": {"name": "the phonons' Boltzmann equation by relaxation times, with three-phonon and isotope scattering but none by spins, and wave-like tunnelling between branches, on forces from r²SCAN+U", "program": "The DFT code and phono3py 4.13, with our own scripts for the force constants", "known_error": "In our tests near 300 K, some in PBEsol, crystals that were too anharmonic for this method or had imaginary modes came out at 0.3 to 4 times the measured value."}, "notes": ["The values leave out spin–orbit coupling.", "The remaining notes are on the crystal's structure and ground state.", "In our tests on five chlorides and bromides, the gap in r²SCAN with a U was up to 1.5 eV too narrow. We have tested no fluoride, whose gap may be several eV too narrow.", "r²SCAN+U can choose the wrong magnetic order, or give one to a crystal that really has none."], "caution": "Some of these results are doubtful; see the notes after them.", "structure": {"origin_choice": 2, "cell": {"a": 11.013}, "sites": [["Hg", "16c", 0, 0, 0], ["Mn", "16d", 0.5, 0.5, 0.5], ["S", "8a", 0.125, 0.125, 0.125], ["F", "48f", 0.4233, 0.125, 0.125]], "relaxed_in": "r²SCAN+U (U = 1.7 eV on Mn)", "starting_structure": "a measured one from the Crystallography Open Database"}, "values": {"conductivity_W_per_m_K": null}, "ground_state": {"method": "r²SCAN+U", "program": "dft", "energy_above_hull_meV_per_atom": 0, "magnetic_order": "antiferromagnetic"}, "notes_on_the_results": {"notes": ["The conductivity isn't settled, since the fitted force constants give imaginary phonons, among them one of 3i cm⁻¹ at Γ, with 99% of its kinetic energy on Hg, which may be the fit's error or a real instability.", "With the imaginary modes simply left out, phono3py gives 0.84 W/(m K) at 300 K, as a mean over directions. That is by relaxation times and tunnelling, and without four-phonon scattering. It may be far off, and counts as no value. In our test in DFT, five real crystals with modes of up to 110i cm⁻¹ came out at 0.3 to 1.9 times their measured conductivities.", "The forces are those of the antiferromagnetic state that was calculated, at 0 K. Its spins or orbitals then have less symmetry than the crystal, so the fit averages the force constants over their domains, and misses the harmonic forces by 3.4%. Heat that the spins carry is left out, and so is their scattering of phonons. That scattering would lower the lattice's part, above all where the spins are disordered. In our test at 300 K, MnF₂, MnO and MnTe, and NiO and Fe₂O₃ with a U, came out at 0.7 to 1.4 times their measured conductivities, but Cr₂O₃ at 3.4 times.", "Its harmonic spectrum, by frozen waves, leaves it unsettled whether any mode is imaginary. The lowest came out at 14i cm⁻¹ at Γ."]}, "run_times": {"this_property": ["Drawing of randomly displaced supercells: 1 s on 4 vCPUs (AMD EPYC).", "r²SCAN+U single point, 36 runs (spin-polarised): from 73 s (88 atoms, 16 k-points) to 8.6 min (110 atoms, 30 k-points) on 16 vCPUs (AMD EPYC), summing to 1.7 h.", "phono3py, harmonic phonons, after a fit of force constants to given forces (22 atoms, 343 q-points): 20 s on 16 vCPUs (AMD EPYC).", "phono3py, phonon Boltzmann transport by relaxation times with three-phonon scattering, after a fit of force constants to given forces (22 atoms, 343 q-points): 59 s on 16 vCPUs (AMD EPYC).", "Together these used 28 vCPU-hours."]}}